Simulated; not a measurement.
{"formula": "LaYSe3", "space_group": "Pnma", "property": "band gap under pressure", "method": {"name": "r²SCAN+rVV10, from cells of slightly less and more volume with the shape and atoms relaxed, at 0 K", "program": "dft", "known_error": "In our tests of r²SCAN on nine mostly stiff crystals without moments, the gap's dE/d ln V was on average 1.0 eV from the measured one and its dE/dP 7 meV per GPa, though a soft crystal's error per GPa can be many times that."}, "caution": "The crystal's structure or ground state is in some doubt; see the notes after the results.", "values": {"gap_slope_with_pressure_meV_per_GPa": -31.1, "gap_slope_with_log_volume_eV": 2.19, "least_direct_gap_slope_with_log_volume_eV": 2.31, "hydrostatic_bulk_modulus_GPa": 70.3}, "structure": {"cell": {"a": 7.782, "b": 4.198, "c": 16.047}, "sites": [["La", "4c", 0.1396, 0.25, 0.2001], ["Y", "4c", 0.272, 0.25, 0.9567], ["Se", "4c", 0.0099, 0.25, 0.3951], ["Se", "4c", 0.1526, 0.25, 0.7846], ["Se", "4c", 0.3742, 0.25, 0.5602]], "relaxed_in": "r²SCAN+rVV10", "starting_structure": "a calculated one from the Alexandria database"}, "ground_state": {"method": "r²SCAN+rVV10", "program": "dft", "energy_above_hull_meV_per_atom": 3, "band_gap_eV": 0.86, "magnetic_order": "none"}, "notes_on_the_results": {"notes": ["With 2% less and more volume (steps of 0.02 in ln V), and the shape and atoms relaxed, the pressure changes by +1.47 and −1.34 GPa, which is a bulk modulus of 70.3 GPa. Each 1% of volume changes a by 0.39%, b by 0.22% and c by 0.39%.", "The r²SCAN+rVV10 gap changes by −44 meV when squeezed and by +44 meV when stretched, so dE/d ln V is 2.19 eV and dE/dP is −31.1 meV per GPa.", "The least direct gap changes by −47 meV when squeezed and by +46 meV when stretched, so its dE/d ln V is 2.31 eV and its dE/dP is −32.9 meV per GPa.", "The remaining notes are on the crystal's structure and ground state.", "At its size, the gap in r²SCAN+rVV10 is typically 20 to 40% too narrow, by our tests, and can be under half the real one."]}, "run_times": {"this_property": ["r²SCAN+rVV10 relaxation in a fixed cell, 6 runs (20 atoms, 80 k-points): from 19 s (3 steps) to 57 s (4 steps) on 16 vCPUs, summing to 3.3 min.", "r²SCAN+rVV10 single point with band energies, 3 runs (20 atoms, 40 k-points, bands at 45 k-points): 13 to 47 s each on 16 vCPUs, summing to 77 s.", "Together these used 73 vCPU-minutes."]}}